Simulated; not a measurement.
{"what": "Modifying a surface, as before an etch: O replaced by 2 F, on a rearranged form of fluorinated β-Ga₂O₃(010), with terminal F and bridging F", "coverage": "6 exchanges in the cell, which is 4.4 per nm², or 3 for each (1×1) cell of the unreconstructed face", "series": "The coverage changes, through 1, 2, 3, 4 and 6 in the cell.", "method": "Plane-wave PAW DFT in our DFT code, with a smooth cutoff centred on 570 eV, a Γ-centred 2×2 mesh, a dipole correction, and Gaussian smearing of 0.02 eV, extrapolated to zero. Slabs and gases were relaxed in r²SCAN+rVV10. RPBE, rev-vdW-DF2 and HSE06 are single points on the r²SCAN+rVV10 structures and lattice, and of those only rev-vdW-DF2 has dispersion. The cell keeps the untreated lattice, so a modified layer can be strained. Energies have no zero-point, thermal or spin–orbit terms, and none is a barrier. Each slab's energy had a search for lower electronic states, spin-polarised ones included (a lighter one in HSE06). Each gas is the lowest of a few shapes, in each functional's own lowest spin, which needn't be the measured ground state.", "starting_surface": "Ga₄₈F₃₂O₅₆, over 137.4 Å². The slab was cut from the bulk crystal, with 6 planes, of which the lowest 2 are held. Some of the top layer's O were each exchanged for two F, at places that were sought with the learned potential PET-MAD and ranked in r²SCAN+rVV10. Its back has the same ending, which is held too. All that, and any count in its name, describes the surface as it was first made. A further search with nothing added, on learned potentials and then in DFT, found a rearranged form, which is the start here. Its energy against the first, in eV a cell, is -1.60 in r²SCAN+rVV10, -0.19 in RPBE and -0.83 in rev-vdW-DF2. Back bonds broken: 15 Ga–O and 8 Ga–F. New ones: 12 Ga–F and 17 Ga–O. Some F has gone into the slab, down to 2.0 Å under the first form's top cation. Atoms other than H, N, O, S and halogens that lie over 1.2 Å from the first places that they best match: 12 Ga (up to 2.2 Å). A real surface needn't have this form.", "search": "Basin hopping with short anneals, on the learned potentials PET-MAD-XS and PET-MAD-S (1.6), which have no spin, tried 14,569 structures, with the added atoms on the surface, in its bonds and beneath it. From the lowest, 200 more were tried on another learned potential. The lowest from a search that began on the surface as it was first made was a start and a candidate too. The lowest structures from other starting surfaces and at a neighbouring coverage (after a further search) were also tried here, first on a learned potential. The structure shown was missed by this coverage's own search, and taken from a slab with the same free atoms, which had been reached from another starting surface. The surface's own atoms could move, but none was added or lost beyond the exchange, which fixes only the net composition. A structure didn't count if a molecule had come off, if two like added atoms had bonded, if one lay among the held atoms, or if it stood over 6 Å above the starting top. DFT calculated 22 of them and relaxed 13, with PET-MAD-S choosing the optimiser's steps. The lowest in this cell needn't be the real surface's form, nor one that it can reach.", "known_errors": "This surface's values haven't been checked against measurements. On elemental metals, r²SCAN+rVV10 overbound 14 measured adatoms by a mean 12% of their bonds (0.41 eV), and RPBE erred by 5%. Against nine measured enthalpies of reactions among main-group gases, the bare electronic energies were off by a mean 2% (0.16 eV) in r²SCAN+rVV10, 8% in RPBE, 5% in rev-vdW-DF2 and 2% in HSE06. Against four of tungsten's fluorides, which also lack spin–orbit coupling, r²SCAN+rVV10 overbound by a mean 7% (0.9 eV). Removal energies haven't been checked against measurements, and aren't etch rates. They can jump by several eV between coverages, with how well the hole heals. Of about 1,600 whose remaining atoms another calculation also reached, a fifth were over 10% lower with the rest in its lowest known form. RPBE's removal energies can be far below the others'. In one test each on Si, TiN and HfO₂, relaxing the slabs in RPBE at its own volume raised them by 1, 5 and 19% (up to 0.65 eV), which closed under a fifth of that difference. A second search, twice as hard and from another seed, ended over 0.05 eV a cell above or below the first in 3 of 78 plain overlayers, and in 33 of 76 rebuilt layers. Those 33 differed by a median 3% of the mean reaction energy (0.04 eV), and four by over 10%. On the same structures and one k-point, VASP differed from our DFT code by a mean 0.7% in both 173 reaction energies (0.01 eV) and 100 removal energies (0.03 eV). Lower structures can still have been missed. A rebuilt layer's shift of levels depends on the structure that its search ended in, which all the methods share. In 76 such layers a second search moved it by a mean 22% (0.24 eV) in r²SCAN+rVV10, and by up to 2 eV, with a change of sign. It moved 78 plain overlayers' shifts by a mean 4%, and seven of those by 0.05 to 0.5 eV.", "lowest_structure_in_r²SCAN+rVV10": "Back bonds broken in the cell, besides those of the atoms that were exchanged: 20 (11 of them to the starting surface's bridging OH, NHₓ or F). Added atoms that lie beneath a neighbour: 1. Atoms other than H, N, O, S and halogens that lie over 1.2 Å from the starting places that they best match: 4 Ga (up to 4.0 Å; 2 lifted by over 1.5 Å, and at most 2.4). New bonds among the surface's own atoms: 8 Ga–F and 11 Ga–O. These changes count from the rearranged start. Of the back bonds of the surface as it was first made it breaks fewer (15), so some may only undo that rearrangement.", "reaction_energies_eV (negative is downhill)": [{"reaction": "O(surface) + 2 HF(g) → 2 F(surface) + H₂O(g)", "mean_from_the_starting_surface": {"r²SCAN+rVV10": -0.96, "RPBE": -0.76, "rev-vdW-DF2": -0.76, "HSE06": -0.82}, "methods_on_its_sign": "they agree", "mean_from_4_to_6_in_the_cell": {"r²SCAN+rVV10": -0.95, "RPBE": -0.82, "rev-vdW-DF2": -0.74, "HSE06": -0.89}}, {"reaction": "O(surface) + F₂(g) → 2 F(surface) + 1/2 O₂(g)", "mean_from_the_starting_surface": {"r²SCAN+rVV10": -4.1, "RPBE": -3.8, "rev-vdW-DF2": -3.76, "HSE06": -4.02}, "methods_on_its_sign": "they agree"}], "taking_off_an_atom": {"about": "The energy to take one atom of the surface into the gas, alone or with ligands from within 5 Å. PET-MAD-S ranked up to 12 unlike atoms that have enough within that reach, mostly with only their own and the nearest others, and DFT relaxed what the easiest of those left behind. That had no further search, so each value is an upper bound on its reaction's energy in this cell. A lone atom was taken from a modified site. Bonds and moves are net changes, since a like atom can drop into the hole. Only these products were tried.", "from_this_surface": [{"leaves_as": "GaF₃(g)", "its_unpaired_electrons_in_r²SCAN+rVV10": 0, "energy_eV": {"r²SCAN+rVV10": 2.91, "RPBE": 1.12, "rev-vdW-DF2": 2.21, "HSE06": 1.98}, "methods_on_the_sign": "they agree", "bonds_cut": {"Ga–F": 4}, "its_ligands": "It had 3 of its 3 ligands already.", "atoms_tried": 8, "largest_move_of_the_rest_Å": 1.07}]}, "the_modified_layer": {"about": "All in r²SCAN+rVV10, as means over each group. For the surface's own atoms, two numbers are the values before and after the modification. Bonds are judged by distance. A back bond joins two of the starting surface's atoms, other than H and terminal groups, and counts as broken once it's 25% longer or another atom has gone into it. ICOHP (more negative for a stronger covalent bond, and not a bond energy) and the bond order ICOBI come from our DFT code's own, still provisional projection, and compare only between bonds of the same elements. Bader's charges are left out where their basins are in doubt. Löwdin's depend on the projection, and show only trends. The starting surface already has atoms like the added ones, so which count as added, here and in the structure, goes only by matching their places, and differs from the net change. That also counts any contact that has only slipped across our limit for a bond, with hardly a move.", "added_atoms": [{"atoms": "9 F, bonded to 2 Ga", "height_over_those_Å": 0.47, "Bader_charge_e": -0.74, "Löwdin_charge_e": -0.43, "F–Ga": {"length_Å": 1.916, "range_Å": [1.85, 2.03], "ICOHP_eV": -4.54, "ICOBI": 0.39}}, {"atoms": "2 F, bonded to 1 Ga", "height_over_those_Å": 1.62, "Bader_charge_e": -0.72, "Löwdin_charge_e": -0.5, "F–Ga": {"length_Å": 1.735, "ICOHP_eV": -7.4, "ICOBI": 0.71}}, {"atoms": "1 F, bonded to 2 Ga, with at least one of those over 0.6 Å above it", "height_over_those_Å": -0.44, "Bader_charge_e": -0.73, "Löwdin_charge_e": -0.43, "F–Ga": {"length_Å": 1.919, "ICOHP_eV": -4.43, "ICOBI": 0.4}}], "net_change_in_the_count_of_F_atoms, by_their_bonds_to_atoms_other_than_H": {"F with 2": 15, "F with 3": -3}, "lowest_and_highest_added_atom_over_the_starting_top_Å": [-1.46, 2.57], "mean_distance_to_the_nearest_like_added_atom_Å": {"F": 2.66}, "the_surface's_atoms": [{"atoms": "2 Ga, bonded to 1 F of the added atoms", "rise_Å": -0.06, "Bader_charge_e": [2.06, 2.09], "change_of_Löwdin_charge_e": 0.06, "back_bonds_an_atom": {"before": 6.0, "kept": 5.0, "lost_in_the_exchange": 1.0}, "kept_back_bonds": {"to": "F, O", "length_Å": [1.985, 1.999], "ICOHP_eV": [-4.27, -4.31], "ICOBI": [0.399, 0.416]}}, {"atoms": "7 Ga, bonded to 2 F of the added atoms", "rise_Å": 0.37, "Bader_charge_e": [2.05, 2.13], "change_of_Löwdin_charge_e": 0.1, "back_bonds_an_atom": {"before": 5.3, "kept": 3.1, "broken": 0.3, "lost_in_the_exchange": 1.9, "new": {"O": 0.1, "F": 0.1}}, "kept_back_bonds": {"to": "F, O", "length_Å": [1.967, 1.941], "ICOHP_eV": [-4.26, -4.56], "ICOBI": [0.394, 0.426]}}, {"atoms": "2 lifted Ga, bonded to 3 F of the added atoms", "rise_Å": 2.03, "Bader_charge_e": [2.01, 2.15], "change_of_Löwdin_charge_e": 0.15, "back_bonds_an_atom": {"before": 3.5, "kept": 1.0, "broken": 1.0, "lost_in_the_exchange": 1.5, "new": {"F": 0.5}}, "kept_back_bonds": {"to": "F, O", "length_Å": [1.87, 1.911], "ICOHP_eV": [-5.34, -4.84], "ICOBI": [0.517, 0.466]}}], "broken_back_bonds_in_the_cell": 20}, "levels_eV": {"about": "The edges are the highest filled and lowest empty levels on the mesh, from the vacuum over the top face. The whole slab's are often states of its untreated back, so the upper half's take only levels with a third or more of their weight above about the starting slab's middle, and can jump by 1 eV or more as a level crosses that share. They are a thin slab's, which may be surface states, and aren't the bulk's ionisation energy or electron affinity.", "edges": {"r²SCAN+rVV10": {"before": {"whole_slab": [-9.01, -5.66], "upper_half": [-9.01, -5.66]}, "after": {"whole_slab": [-9.15, -5.87], "upper_half": [-9.15, -5.18]}}, "HSE06": {"before": {"whole_slab": [-9.92, -5.34], "upper_half": [-9.92, -5.34]}, "after": {"whole_slab": [-10.08, -5.55], "upper_half": [-10.08, -4.86]}}}, "rise_of_the_vacuum_level_over_the_held_atoms'_potential": {"r²SCAN+rVV10": 0.23, "RPBE": 0.25, "rev-vdW-DF2": 0.24, "HSE06": 0.24}}, "other_structures": {"others_that_r²SCAN+rVV10_relaxed_to_within_0.01_to_0.2_eV_a_cell": 0, "some_with_other_sites_or_bonds (which needn't be the next lowest)": [{"r²SCAN+rVV10_energy_above_this_one_eV_a_cell": 0.39, "added_atoms": "6 F bonded to 2 Ga; 2 F bonded to 1 Ga; 2 F bonded to 2 Ga, with at least one of those over 0.6 Å above it; 2 F bonded to 3 Ga. Broken bonds of the surface's own: 23. New ones: 20."}, {"r²SCAN+rVV10_energy_above_this_one_eV_a_cell": 0.77, "added_atoms": "4 F bonded to 1 Ga; 4 F bonded to 2 Ga; 2 F bonded to 2 Ga, with at least one of those over 0.6 Å above it; 2 F bonded to 3 Ga, with at least one of those over 0.6 Å above it. Broken bonds of the surface's own: 23. New ones: 20."}]}, "structure": {"about": "Relaxed in r²SCAN+rVV10, in Cartesian Å, and without its 69 deepest atoms.", "cell": [[11.595, 0.0, 0.0], [-2.913, 11.854, 0.0], [0.0, 0.0, 30.0]], "added": ["F 2.90 7.40 14.83", "F 8.67 7.24 14.23", "F 1.49 5.51 13.19", "F 7.12 5.41 13.00", "F 1.49 7.72 12.34", "F 7.07 7.72 12.16", "F 8.59 9.97 10.86", "F 0.09 1.92 10.86", "F 5.90 1.90 10.85", "F 2.82 9.93 10.85", "F 8.54 1.90 10.80", "F 5.92 9.98 10.80"], "others": ["Ga 2.91 6.79 13.22", "F 4.31 5.49 13.15", "F -1.33 5.42 13.04", "Ga 8.70 6.60 12.61", "F 4.34 7.73 12.37", "Ga 0.06 6.43 12.33", "Ga 5.73 6.43 12.30", "F 10.15 0.10 12.21", "F 4.34 0.07 12.20", "F -1.26 7.73 12.20", "F 4.33 11.77 12.20", "F -1.44 11.77 12.20", "Ga 5.79 11.85 11.00", "Ga 2.87 11.83 11.00", "Ga 0.02 0.01 11.00", "Ga -0.01 11.85 10.96", "F 2.75 1.89 10.80", "O 8.71 6.01 10.79", "F 0.16 9.95 10.78", "O 0.05 5.75 10.65", "F 2.96 6.01 10.63", "O 5.75 5.80 10.59", "O 7.23 11.82 9.66", "O 1.45 11.81 9.65", "O 1.45 0.05 9.65", "O 7.26 0.05 9.65", "Ga 10.14 5.91 9.60", "Ga 7.30 6.13 9.59", "Ga 1.37 2.26 9.49", "Ga 1.54 9.55 9.49", "Ga 7.32 9.67 9.49", "Ga 7.17 2.07 9.46", "Ga 1.43 5.89 9.40", "Ga 4.39 5.90 9.36", "F 7.37 3.96 9.32", "O 1.69 4.03 9.23", "F 10.02 4.01 9.23", "O 1.26 7.77 9.22", "O 7.04 7.90 9.21", "F -1.46 7.78 9.17", "F 4.34 7.81 9.15", "F 4.36 4.00 9.13", "Ga 10.16 1.06 8.16", "Ga -1.45 10.80 8.15", "Ga 4.34 1.04 8.15", "Ga 4.33 10.79 8.14", "O 0.14 1.94 8.06", "O 2.74 9.93 8.05", "O 8.54 9.97 8.05", "O 5.94 1.93 8.05", "O 8.64 5.88 8.04", "O 8.57 2.07 8.02", "O 0.11 9.81 7.99", "O 2.77 2.01 7.98", "O 5.91 9.85 7.97", "O -0.05 5.89 7.97", "O 2.93 5.91 7.96", "O 5.81 5.94 7.95", "Ga -0.06 7.84 7.84", "Ga 5.75 7.89 7.82", "Ga 2.94 3.96 7.81"]}, "run_times": ["r²SCAN+rVV10 relaxation of the starting surface in our DFT code, with other functionals' single points, 2 runs (136 atoms): 903 to 1,370 s each on 16 vCPUs (AMD EPYC, Intel Xeon).", "r²SCAN+rVV10 relaxations of a gas in our DFT code, with other functionals' single points, 5 runs (2 to 4 atoms): 88 to 1,851 s each on 8 vCPUs (AMD EPYC, Intel Xeon).", "relaxations with the treatment undone, on the learned potential PET-MAD-S (1.6): 102 s on 16 vCPUs (Intel Xeon 6975P-C).", "HSE06 single points in our DFT code, from r²SCAN+rVV10's states, 2 runs (136 to 142 atoms): 52 to 84 s each on one H100.", "basin hopping on the learned potentials PET-MAD-XS and PET-MAD-S (1.6), 3 runs (142 atoms): 4,020 to 5,662 s each on 16 vCPUs (AMD EPYC).", "random changes to structures, with no calculation: 11 s on 4 vCPUs (AMD EPYC).", "relaxations with a learned potential, and not DFT, 3 runs (142 atoms): 2 to 25 s each on one shared H100.", "r²SCAN+rVV10 relaxations of a coverage's candidates in our DFT code, with other functionals' single points, 2 runs (142 atoms): 1,696 to 4,856 s each on 16 vCPUs (Intel Xeon 6975P-C, Intel Xeon Platinum 8488C).", "r²SCAN+rVV10 relaxations of the surfaces that products leave behind, in our DFT code, with other functionals' single points (138 atoms): 1,279 s on 16 vCPUs (Intel Xeon 6975P-C)."]}